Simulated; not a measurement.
{"formula": "InGaP2", "space_group": "R3m", "property": "electric field gradients and quadrupole couplings", "method": {"name": "r²SCAN", "program": "dft", "known_error": "In our tests on 74 crystals, 83 quadrupole couplings of various elements lay typically 10% from the measured ones, and within 25% four times in five, though small ones can be far off."}, "notes": ["The gradients are for atoms at rest. Vzz is the tensor's principal value of largest size. A coupling is the size of eQVzz/h, for the isotope's tabulated quadrupole moment Q (Stone, IAEA, INDC(NDS)-0833, 2021). A site's number counts its element's sites in the structure's order.", "Spin–orbit coupling is left out, which can move the gradients at and beside In. In our tests it moved some heavy elements' by next to nothing, and Bi's in Bi₂Se₃ by over half."], "caution": "The crystal's structure or ground state is in some doubt; see the notes after the results.", "values": {"sites": {"In": {"Vzz_1e21_V_per_m2": 0.7, "asymmetry": 0.0, "isotope": "115In", "quadrupole_coupling_size_MHz": 13.0, "highest_NQR_line_MHz": 2.17}, "Ga": {"Vzz_1e21_V_per_m2": -1.43, "asymmetry": 0.0, "Vzz_axis": "along c (towards a neighbouring P)", "isotope": "69Ga", "quadrupole_coupling_size_MHz": 5.9, "highest_NQR_line_MHz": 2.95}, "P1": {"Vzz_1e21_V_per_m2": -1.04, "asymmetry": 0.0}, "P2": {"Vzz_1e21_V_per_m2": 1.47, "asymmetry": 0.0}}}, "structure": {"cell": {"a": 4.014, "c": 19.761}, "sites": [["In", "3a", 0, 0, 0], ["Ga", "3a", 0, 0, 0.4997], ["P", "3a", 0, 0, 0.1293], ["P", "3a", 0, 0, 0.6187]], "relaxed_in": "r²SCAN", "starting_structure": "a calculated one from the Materials Project"}, "ground_state": {"method": "r²SCAN", "program": "dft", "energy_above_hull_meV_per_atom": 42, "magnetic_order": "none"}, "notes_on_the_results": {"notes": ["By Löwdin's projections, Ga's p orbital along the axis of Vzz holds 0.61 electrons, and the two across it 0.60 each on average. These counts move charge from anions to cations, so they compare only between sites with like neighbours, and to about 0.03 electron. In our tests an imbalance of under 0.2 electron followed the gradient poorly.", "The remaining notes are on the crystal's structure and ground state.", "Another structure of this formula, one from Alexandria in space group I-42d, lies 30 meV per atom below the crystal.", "At its size, the gap in r²SCAN is typically 20 to 40% too narrow, by our tests, and can be under half the real one."]}, "run_times": {"this_property": ["r²SCAN single point with electric field gradients (4 atoms, 500 k-points): 6 s on 4 vCPUs (AMD EPYC).", "r²SCAN single point (4 atoms, 500 k-points): 6 s on 4 vCPUs (AMD EPYC).", "Together these used 48 vCPU-seconds."]}}